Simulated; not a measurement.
{"formula": "Rb3NaAg2H6", "space_group": "P-3m1", "property": "band gap", "method": {"name": "HSE06, without phonons or spin–orbit coupling, but for the values that name the coupling", "program": "dft", "known_error": "In our tests on 80 compounds of Cu or Ag, HSE06 missed the measured gap by 0.35 eV on average, and was usually too narrow."}, "notes": ["HSE06's band edges were sought on its k-mesh, at points where the ground state's bands lie at or near their edges, and where its own levels pointed to a narrower gap. So a place that symmetry doesn't fix is usually taken from those bands, and is only rough.", "Coordinates of k are in the reciprocal axes of the conventional cell."], "values": {"band_gap_eV": 2.84, "gap_type": "indirect", "valence_top_at": "L", "conduction_bottom_at": "Γ", "least_direct_gap_eV": 3.07, "least_direct_gap_at": "near k = (0.03, 0.01, 0.13)", "band_gap_with_spin_orbit_eV": 2.84}, "structure": {"cell": {"a": 6.313, "c": 7.377}, "sites": [["Rb", "1a", 0, 0, 0], ["Rb", "2d", "1/3", "2/3", 0.2906], ["Na", "1b", 0, 0, 0.5], ["Ag", "2d", "1/3", "2/3", 0.7264], ["H", "6i", 0.1712, 0.8288, 0.7138]], "relaxed_in": "r²SCAN", "starting_structure": "a calculated one from the Alexandria database"}, "ground_state": {"method": "r²SCAN", "program": "dft", "energy_above_hull_meV_per_atom": 25, "band_gap_eV": 2.18, "magnetic_order": "none"}, "notes_on_the_results": {"notes": ["Spin–orbit coupling doesn't change the gap in r²SCAN on this structure, and so is taken not to change HSE06's."]}, "run_times": {"this_property": ["HSE06 single point with band energies (12 atoms, 36 k-points, bands at 3 k-points): 12 s on 16 vCPUs (AMD EPYC).", "r²SCAN+SOC single point with band energies (12 atoms, 36 k-points, with a search for the band edges over many further k-points): 9 s on 16 vCPUs (Intel Xeon).", "Together these used 5.6 vCPU-minutes.", "Of these, the runs added for a study of the band edges with spin–orbit coupling (methods run: r²SCAN+SOC) used 2.4 vCPU-minutes.", "A calculation may also rest on runs that weren't added for it."]}}